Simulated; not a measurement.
{"film": "Al3Ta", "face": "Al₃Ta(110)", "precursor": "TaF5", "co_reactants": ["Al(CH3)2Cl", "H2"], "about": "A calculated cycle of thermal atomic layer deposition (ALD), in growth on one face of the film itself, so it says nothing of nucleation on another material. Its values are calculated, and use a measurement only where they say so. The precursor and the process may never have been tried, and volatility wasn't calculated. * marks an adsorbed species, (g) a gas and (s) a solid. Formulas show which atoms are joined, and no multiple bonds.", "caveat": "In rev-vdW-DF2's tests of this slab with Cl, CO and an adatom, a finer k-mesh than the energies' moved an energy of adsorption by up to 0.01 eV (0.7%), a wider cell (where the site was the same) by 0.01 eV (0.6%), and more held layers by 0.04 eV (2.3%), where the percentages are of those energies' mean size.", "series": ["Thermal ALD on Al₃Ta(110) with Al(CH3)2Cl and then H2, in which the metal's precursor changes", "Thermal ALD on Al₃Ta(110) from TaF5, in which the co-reactant changes", "Thermal ALD from TaF5 and Al(CH3)2Cl and then H2, in which the film or its face changes"], "conditions": "Single TaF5 units are in equilibrium with larger molecules, which are taken to land as such units with no barrier. Single Al(CH3)2Cl units are in equilibrium with larger molecules, which are taken to land as such units with no barrier.", "method": {"slab": "The slab was cut from the crystal at rev-vdW-DF2's lattice (a = 3.846, c = 8.550 Å), and is 8.1 Å thick, with its lowest 57% of atoms held and Al outermost. In rev-vdW-DF2 it had the lowest surface energy of 23 endings of 9 low-index faces that aren't polar, each in its smallest cell, at chemical potentials midway between those of the film's equilibria with its two neighbouring solids.", "dft": "Plane-wave PAW DFT in our DFT code. Each adsorbed fragment and each step was calculated alone on a slab about 11 to 14 Å wide. Learned potentials proposed poses and paths, and rev-vdW-DF2 gave the structures and the adsorbates' harmonic vibrations. r²SCAN+rVV10, optB88-vdW and RPBE are single points on those. optB88-vdW is close kin to rev-vdW-DF2, so their agreement shows little. RPBE has no dispersion, and can leave a molecule unbound on those structures, which acts as a false barrier to its landing, so its kinetics means little for bulky precursors.", "network": "The steps were listed by rule: the loss of each ligand, the scissions of small fragments, chosen transfers of H and of ligands, and the ways to volatile products. A step outside that list may be faster. A metal complex or silane that any of our cycles doses is taken only in the pose in which it lands, even where a step makes it on the face. Some have a form that is lower by 0.2 to about 2 eV, so such a step can be far too slow. No step here joins C* to C2*, which can matter. The co-reactant by itself runs on all this cycle's steps, which depend on the precursor's ligands, so its own deposit, and whether growth counts as self-limited, can differ greatly between cycles on one face.", "rates": "Harmonic transition-state theory, on the adsorbates' own modes less a saddle's lowest, with those under 50 cm⁻¹ raised to that, and ideal gases with their full entropy. There's no tunnelling, and equivalent paths count once. Diffusion and a molecule's landing in its adsorbed state are assumed to have no barrier. An atom joins or leaves a solid, with no barrier, as a bare adatom. On a flat face a lone one usually lies well above the solid, so the last ligand may leave more easily at a real step or island. A metal atom can also do so with one of the face's O, as at a kink, and in a further run with one halogen. Either can give etching, which may or may not be real. Where DFT's layers of a compound film's own elements, or of Al or Zn, gather into islands, atoms also pass straight between those and the solids, which can speed etching as well as growth, though a step's values are a lone adatom's. Other atoms first have to leave theirs.", "simulation": "Our own mean-field rate equations, with 15 sites a nm² and nothing fitted to measurements, ran from the clean face for up to 100 cycles. Residues can go on building up for thousands, so even a growth that isn't marked as still changing may later fall, or stop. By-products never return, one with a metal, Si or B but no C or H leaves no faster than its vapour pressure in that functional allows (where it isn't also a reactant, and the calculated solids and 100 Pa of O2 can make it up; RPBE's is often many powers of ten above the others', and can give false etching), and the face keeps its structure. In a cycle, residues stay on top and block the face, and a solid that their chemical potentials favour is only noted. The precursor was also run by itself, on the steps that all its cycles on this face share, and once more with its metal's carbides, nitrides, oxides and phosphides free to grow and one atomic layer of the film within reach. Any carbon of its own can also become graphite, with no barrier, in a third such run, and in no other. In those three its own O, and its N except on a nitride, are crowded as its other fragments are. No other solid has a surface of its own, so the model can miss the growth of an oxide that ends a real window. The cycles ended sooner only where they repeated exactly, or were very slow to integrate. Any others are marked as still changing if their deposit varied by over 5% plus 0.005 atoms a nm² in the last 30, unless they swing. A swing's mean can depend on the time steps. The metal and each calculated compound of the film's two elements can grow, with no barrier to nucleation or to mixing, though a bare metal atom reaches a compound only through its pure solid, and one atomic layer of the earlier film can react in each cycle, or in the whole of a reactant's run by itself. Many windows rest on that depth. Bare foreign adatoms that are under 1e-20 a site name no solid, unless the face also holds islands of them, or bare carbon chains.", "crowding": "A fragment's binding weakens as in DFT's layers of it, or of one with the same two or more atoms other than H, and steeply beyond the densest, which a small cell can make too sharp for a large ligand. Any other, and NH3, is raised by the layer's spreading pressure times its van der Waals footprint, and if it's volatile by at most its binding. Any attraction in DFT's layers is left out, unless single atoms gather into islands. A gas with a calculated vapour pressure counts as volatile above 1e-4 Pa, a sharp switch that can itself start or stop the growth. Only this cycle's own layers lend their curves, so another cycle on this face may crowd the same fragment differently. A molecule that may lie on top of the layer takes almost no room, so one that evaporates slowly can pile up past a layer. A metal complex's saddle is raised as its reactants are, and any other by the mean of its two sides. There are no hydrogen bonds between unlike species, so NH3 and H2O are hindered too much. In 5678 of our rev-vdW-DF2 calculations of a fragment or a saddle in a layer of another, made after this rule was chosen, the mean rise was 0.52 eV, and 0.80 eV by this rule, whose mean error was 0.50 eV (77% of the rises' mean size). 40% of those layers were of O, CO, Cl or F, and 75% on pure metals. A full layer can jam, since a step's products need their whole size in it, which can give a false lack of growth. Growth can be very sensitive to those sizes: making one residue 7% smaller cut one cycle's a hundredfold, and giving fragments that differ only in H their own sizes, in place of one, moved some onsets by over 200 K, in several functionals alike. The model also assumes that H crowds only H, that bare metal atoms crowd only each other, that a co-reactant's own O, N, halogen, Si, B, Al or Zn species crowd only each other (but for O beside a halide or oxide precursor), and that all the rest crowd each other. In DFT's layers those groups do crowd each other. The assumption stands in for a real layer's defects and for reactions on top of it, so the groups' amounts can add up to more than a real face holds. One further run has a single group."}, "checks_against_measurements": ["This model missed our pass mark against published processes (70% of each outcome right, and temperatures within 50 K, better than guessing their median and 75% in order). So did an earlier version, whose cases guided its changes. It ran at its own doses, on flat faces, and is fitted to no case, but wasn't built blind to any. Growth counted, self-limited or not, at any temperature that the paper tried, unless one foreign solid stayed favoured. The figures are rev-vdW-DF2's. Its new cases are too few for a pass. Of 6 processes that grew the metal, it grew it in 3, but all of those are just old cases with one more dose. In 6 that grew an oxide or a nitride, it grew no metal, but nothing else either. For 7 precursors, its temperatures of decomposition were a mean 219 K from the published ones (42% of the absolute temperature; +162 K with its sign), or 120 K (23%; +40 K) if their carbon can become graphite, against 85 K for guessing their median. Many of the published ones are only upper bounds, and one is disputed. On the old cases, which are no test of the changes, it grew the metal in 19 of the 24 that did (RPBE in 4, and rev-vdW-DF2 in 2 if every adsorbate crowds every other), and wrongly in 3 of the 11 that didn't. It was off by 78 K (16%; +58 K) in 18 lowest reported temperatures of growth, against 47 K for guessing, and by 267 K (50%; +255 K) in 8 of decomposition, or 126 K (24%; +37 K) with graphite, against 86 K. Temperatures outside 50 to 650 °C count as those ends, and without graphite 9 of the 15 precursors didn't decompose below 650 °C. Most of the processes that grew the metal burn the ligands of Ru, Rh or Ir, and none confirms the model's growth from a chloride, or of a silicide or an aluminide.", "Against the tabulated enthalpies of 26 whole reactions of 12 precursors (halides, carbonyls and RuO₄), for each molecule of precursor, the mean absolute error was 1.57 eV (47% of the mean size) in rev-vdW-DF2, 1.59 (47%) in r²SCAN+rVV10, 1.94 (57%) in optB88-vdW and 1.76 (52%) in RPBE. Every one was too far uphill in every method, so the methods' spread doesn't show this error. VASP repeated three of them in all but RPBE, and was a further 0.05 to 0.36 eV uphill (2% to 13% of the error). In rev-vdW-DF2, 93 differences between them of over 0.3 eV (5.1 on average) were 15% off, and 95% had the right sign. So rev-vdW-DF2 missed our pass mark (0.5 eV and 15%). For 3 that burn two precursors' ligands, the mean absolute error was 5.53 eV (8.9% of the mean size) in rev-vdW-DF2, 4.46 (7.1%) in r²SCAN+rVV10, 5.67 (9.1%) in optB88-vdW and 4.88 (7.8%) in RPBE. So rev-vdW-DF2 missed our pass mark (the same).", "Against 15 barriers of small molecules on Ru, Rh, Ir and NiAl, derived from measurements (three are those of functionals that match molecular beams, one of them RPBE), the mean absolute error was 0.41 eV (46% of the mean size) in rev-vdW-DF2, 0.50 (55%) in r²SCAN+rVV10, 0.35 (39%) in optB88-vdW and 0.16 (18%) in RPBE. On average rev-vdW-DF2 put the 7 from the gas 0.56 eV (77%) too low, the 5 splittings on the surface 0.29 eV (31%) too low and the 3 recombinations 0.28 eV (22%) too high. In rev-vdW-DF2, 29 differences between them of over 0.2 eV (0.87 on average) were 58% off, and 86% had the right sign. So rev-vdW-DF2 missed our pass mark (0.2 eV and 25%, with differences under 50% off and 85% right in sign). RPBE met it. Trends between faces are barely tested. No measured case had a halogen, a precursor or a large ligand, or was on Mo or a silicide.", "Against 9 binding energies of H, O and small molecules on Ru, Rh and Ir, derived from measurements, the mean absolute error was 0.33 eV (29% of the mean size) in rev-vdW-DF2, 0.49 (43%) in r²SCAN+rVV10, 0.33 (29%) in optB88-vdW and 0.29 (25%) in RPBE. In rev-vdW-DF2, all of them were too strong. RPBE's error is mostly that of NH₃ and two alkanes, which it binds too weakly or not at all. So rev-vdW-DF2 missed our pass mark (0.2 eV and 25%, with differences under 50% off and 85% right in sign). Trends between faces are barely tested. No measured case had a halogen, a precursor or a large ligand, or was on Mo or a compound."], "this_network": {"fragments": 70, "steps": {"with a saddle": 105, "with no saddle on their lowest proposed path": 2, "with an estimated top": 1, "dropped, since a fragment of theirs falls apart by itself": 2}, "layers": 13}, "how_steps_are_given": "All are for the bare face, and count from reactants that lie apart, so crowding changes them. A rate is the constant times each reactant's coverage, and a landing's is for one site at its dose's pressure. The lists of fastest steps rank only scissions, chosen transfers and desorption, and not additions or most other reverse steps, which may be faster.", "cycle": {"simulation": "rev-vdW-DF2's at 275 °C", "outcome": "self-limited growth, off the film's composition", "its last cycle's balance for each Ta atom, to two figures, without traces but with side reactions, which an endless supply of gas can make huge": "TaF5(g) + 1100 [Al(CH3)2Cl]2(g) + 38000 Al(CH3)2Cl(g) → 0.025 Ta2Al(s) + 0.95 Ta(s) + 20000 Al(CH3)3(g) + 4.9 Al(CH3)2F(g) + 12 AlH(CH3)2(g) + 20000 Al(CH3)Cl2(g) + 0.12 Al(CH3)ClF(g) + 0.52 AlCl3(g) + 6.8 C2H4(g) + 0.1 C2H2(g) + 0.31 H2(g) + 1.9 CH3(g) + 1.3 CH4(g)", "route": "One closed route along that cycle's net flows, for one unit of Ta. Others run beside it, so its net reaction needn't be the balance. On balance this route takes up no H2.", "net": {"reaction": "TaF5(g) + 5 [Al(CH3)2Cl]2(g) → Ta(s) + 5 Al(CH3)2F(g) + 5 Al(CH3)Cl2(g) + 5 CH3(g)", "electronic energy, and free energy at 200, 300 and 400 °C with each gas at 1 bar, in eV": {"rev-vdW-DF2": [14.44, 6.46, 4.97, 3.5], "r²SCAN+rVV10": [14.59, 6.61, 5.12, 3.64], "optB88-vdW": [14.57, 6.59, 5.1, 3.63], "RPBE": [12.37, 4.39, 2.9, 1.43]}, "by_other_methods": {"about": "Enthalpy at 298 K, partly from measurement. The gases and the solid's free atoms are in each method, in Gaussians, with rev-vdW-DF2's vibrations. It has no spin–orbit coupling, whose lowering of a heavy atom would put deposition further downhill. No rate or simulation uses it. Against the tabulated enthalpies of 12 reductions of gaseous halides and oxides by H₂, the mean absolute error was 0.46 eV (20% of the mean size) in ωB97M-V, 0.55 (23%) in ωB97M(2) and 0.35 (15%) in CCSD(T). So ωB97M-V missed our pass mark (0.5 eV and 15%). On the 26 reactions by which the slabs' methods were checked, the mean absolute error was 0.72 eV (21% of the mean size) in ωB97M-V, 0.85 (25%) in ωB97M(2) and 0.32 (9.4%) in CCSD(T). On the 3 that burn ligands, the mean absolute error was 1.68 eV (2.7% of the mean size) in ωB97M-V, 1.68 (2.7%) in ωB97M(2) and 0.32 (2.1%) in CCSD(T) (on the 1 that gave a value). No scored case had Rh or Ir.", "enthalpy_at_25_°C_eV": {"CCSD(T)": 13.7, "ωB97M-V": 14.07, "ωB97M(2)": 14.22}}}, "doses": [{"dose": "TaF5", "sum": "TaF5(g) → TaF4* + F*", "steps": [{"step": "TaF5(g) → TaF5*", "rev-vdW-DF2": [-2.21, 0.0, 3.7, 3.6, 3.6], "r²SCAN+rVV10": [-2.57, 0.0, 3.5, 3.6, 3.6], "optB88-vdW": [-2.34, 0.0, 3.7, 3.6, 3.6], "RPBE": [-0.88, 0.0, 3.7, 3.6, 3.6]}, {"step": "TaF5* → TaF4* + F*", "rev-vdW-DF2": [-0.12, 0.11, 11.8, 12.0, 12.1], "r²SCAN+rVV10": [-0.01, 0.14, 11.4, 11.7, 11.9], "optB88-vdW": [-0.1, 0.12, 11.7, 11.9, 12.1], "RPBE": [-0.25, 0.07, 12.2, 12.3, 12.4], "bonds_at_the_saddle": "Ta–F 2.45 Å", "log10_prefactor": 13.0}]}, {"dose": "Al(CH3)2Cl", "sum": "5 [Al(CH3)2Cl]2(g) + TaF4* + F* → Ta(s) + 5 Al(CH3)2F(g) + 5 Al(CH3)Cl2(g) + 5 CH3(g)", "steps": [{"step": "[Al(CH3)2Cl]2(g) → 2 Al(CH3)2Cl*", "times": "5", "rev-vdW-DF2": [-1.74, 0.0, 4.4, 2.6, 1.0], "r²SCAN+rVV10": [-1.95, 0.0, 4.7, 3.8, 2.2], "optB88-vdW": [-1.63, 0.0, 4.5, 3.0, 1.4], "RPBE": [-0.31, 0.0, -1.3, -3.3, -4.6]}, {"step": "Al(CH3)2Cl* → Al(CH3)Cl* + CH3*", "times": "10", "rev-vdW-DF2": [0.25, 0.43, 8.8, 9.6, 10.1], "r²SCAN+rVV10": [0.37, 0.47, 8.4, 9.3, 9.9], "optB88-vdW": [0.23, 0.45, 8.6, 9.4, 10.0], "RPBE": [0.09, 0.39, 9.2, 9.9, 10.4], "bonds_at_the_saddle": "Al–C 3.65 Å", "log10_prefactor": 13.4}, {"step": "TaF4* → TaF3* + F*", "rev-vdW-DF2": [0.27, 0.52, 7.1, 8.1, 8.7], "r²SCAN+rVV10": [0.38, 0.6, 6.2, 7.3, 8.1], "optB88-vdW": [0.24, 0.49, 7.3, 8.3, 8.9], "RPBE": [0.22, 0.47, 7.6, 8.5, 9.1], "bonds_at_the_saddle": "Ta–F 2.75 Å", "log10_prefactor": 12.6}, {"step": "TaF3* → TaF2* + F*", "rev-vdW-DF2": [0.27, 0.36, 9.3, 9.9, 10.4], "r²SCAN+rVV10": [0.36, 0.46, 8.3, 9.1, 9.7], "optB88-vdW": [0.3, 0.36, 9.3, 9.9, 10.4], "RPBE": [-0.01, 0.27, 10.2, 10.7, 11.1], "bonds_at_the_saddle": "Ta–F 2.82 Å", "log10_prefactor": 13.1}, {"step": "TaF2* → TaF* + F*", "note": "Its top is the highest of several saddles.", "rev-vdW-DF2": [0.22, 0.65, 5.6, 6.8, 7.7], "r²SCAN+rVV10": [0.25, 0.79, 4.1, 5.6, 6.6], "optB88-vdW": [0.19, 0.61, 6.1, 7.2, 8.0], "RPBE": [0.18, 0.77, 4.4, 5.8, 6.8], "bonds_at_the_saddle": "Ta–F 2.77 Å", "log10_prefactor": 12.5}, {"step": "TaF* → Ta* + F*", "rev-vdW-DF2": [0.64, 0.94, 2.5, 4.2, 5.5], "r²SCAN+rVV10": [0.88, 1.2, -0.3, 1.9, 3.5], "optB88-vdW": [0.62, 0.9, 2.9, 4.5, 5.7], "RPBE": [0.83, 1.13, 0.5, 2.6, 4.1], "bonds_at_the_saddle": "Ta–F 3.05 Å", "log10_prefactor": 12.5}, {"step": "Al(CH3)Cl* + F* → Al(CH3)ClF*", "times": "5", "rev-vdW-DF2": [-0.7, 0.0, 13.0, 13.1, 13.1], "r²SCAN+rVV10": [-0.8, 0.0, 13.0, 13.1, 13.1], "optB88-vdW": [-0.73, 0.0, 13.0, 13.1, 13.1], "RPBE": [-0.64, 0.0, 13.0, 13.0, 13.0], "bonds_at_the_saddle": "Al–F 2.56 Å", "log10_prefactor": 13.1}, {"step": "Al(CH3)ClF* → Al(CH3)F* + Cl*", "times": "5", "rev-vdW-DF2": [0.5, 0.54, 6.6, 7.6, 8.3], "r²SCAN+rVV10": [0.6, 5.9, 7.1, 7.8], "optB88-vdW": [0.52, 0.54, 6.5, 7.5, 8.3], "RPBE": [0.42, 0.53, 6.7, 7.7, 8.4], "bonds_at_the_saddle": "Al–Cl 3.26 Å", "log10_prefactor": 12.3}, {"step": "Al(CH3)Cl* + Cl* → Al(CH3)Cl2*", "times": "5", "rev-vdW-DF2": [-0.47, 0.04, 12.1, 12.1, 12.2], "r²SCAN+rVV10": [-0.54, 0.05, 11.9, 12.0, 12.1], "optB88-vdW": [-0.49, 0.01, 12.3, 12.3, 12.4], "RPBE": [-0.38, 0.02, 12.2, 12.3, 12.3], "bonds_at_the_saddle": "Al–Cl 5.41 Å", "log10_prefactor": 12.5}, {"step": "Al(CH3)Cl2* → Al(CH3)Cl2(g)", "times": "5", "rev-vdW-DF2": [2.01, 2.01, -3.6, 0.0, 2.5], "r²SCAN+rVV10": [2.15, 2.15, -5.0, -1.2, 1.5], "optB88-vdW": [2.0, 2.0, -3.4, 0.1, 2.6], "RPBE": [1.15, 1.15, 5.5, 7.5, 8.9], "log10_prefactor": 17.7}, {"step": "Al(CH3)F* + CH3* → Al(CH3)2F*", "times": "5", "rev-vdW-DF2": [-0.26, 0.21, 9.6, 9.9, 10.2], "r²SCAN+rVV10": [-0.4, 0.12, 10.6, 10.7, 10.9], "optB88-vdW": [-0.25, 0.25, 9.1, 9.6, 9.9], "RPBE": [-0.12, 0.32, 8.3, 8.9, 9.3], "bonds_at_the_saddle": "Al–C 3.52 Å", "log10_prefactor": 11.8}, {"step": "Al(CH3)2F* → Al(CH3)2F(g)", "times": "5", "rev-vdW-DF2": [1.55, 1.55, 2.5, 5.2, 7.1], "r²SCAN+rVV10": [1.83, 1.83, -0.4, 2.8, 5.1], "optB88-vdW": [1.54, 1.54, 2.7, 5.4, 7.2], "RPBE": [0.77, 0.77, 10.9, 12.2, 13.0], "log10_prefactor": 18.9}, {"step": "CH3* → CH3(g)", "times": "5", "rev-vdW-DF2": [2.13, 2.13, -6.2, -2.5, 0.1], "r²SCAN+rVV10": [1.94, 1.94, -4.2, -0.8, 1.5], "optB88-vdW": [2.14, 2.14, -6.3, -2.6, 0.0], "RPBE": [1.8, 1.8, -2.7, 0.4, 2.6], "log10_prefactor": 16.2}, {"step": "Ta* → Ta(s)", "reaction_energy_eV": {"rev-vdW-DF2": -2.2, "r²SCAN+rVV10": -2.41, "optB88-vdW": -2.14, "RPBE": -2.03}}]}]}, "competing_reactions": {"fastest_steps_of_each_reactant_and_ligand": {"TaF5*": [{"step": "TaF5* → TaF4* + F*", "values": "as above"}, {"step": "TaF5* + Al(CH3)2* → Al(CH3)2F* + TaF4*", "rev-vdW-DF2": [-0.76, 0.04, 11.8, 11.9, 12.0], "r²SCAN+rVV10": [-0.8, 0.0, 12.6, 12.5, 12.5], "optB88-vdW": [-0.74, 0.06, 11.7, 11.8, 11.9], "RPBE": [-0.82, 0.12, 11.0, 11.2, 11.4], "bonds_at_the_saddle": "Ta–F 2.48 Å, Al–F 2.51 Å", "log10_prefactor": 12.3}, {"step": "TaF5* + Al(CH3)2Cl* → Al(CH3)2ClF* + TaF4*", "note": "In DFT further bonds parted beyond its top.", "rev-vdW-DF2": [-0.35, 0.29, 9.6, 10.1, 10.5], "r²SCAN+rVV10": [-0.18, 0.3, 9.4, 10.0, 10.4], "optB88-vdW": [-0.48, 0.27, 9.7, 10.3, 10.6], "RPBE": [-0.75, 0.35, 8.9, 9.6, 10.0], "bonds_at_the_saddle": "Ta–F 2.77 Å, Al–F 2.34 Å", "log10_prefactor": 12.7}, {"step": "TaF5* → TaF5(g)", "rev-vdW-DF2": [2.21, 2.21, -4.7, -0.7, 2.0], "r²SCAN+rVV10": [2.57, 2.57, -8.5, -3.9, -0.7], "optB88-vdW": [2.34, 2.34, -6.1, -1.9, 1.0], "RPBE": [0.88, 0.88, 9.5, 11.0, 12.0], "log10_prefactor": 18.7}], "Al(CH3)2Cl*": [{"step": "TaF5* + Al(CH3)2Cl* → Al(CH3)2ClF* + TaF4*", "values": "as above"}, {"step": "Al(CH3)2Cl* → Al(CH3)Cl* + CH3*", "values": "as above"}, {"step": "Al(CH3)2Cl* → Al(CH3)2* + Cl*", "rev-vdW-DF2": [0.43, 7.0, 8.0, 8.8], "r²SCAN+rVV10": [0.54, 0.62, 6.5, 7.6, 8.4], "optB88-vdW": [0.41, 0.59, 6.8, 7.9, 8.7], "RPBE": [0.31, 0.52, 7.6, 8.5, 9.2], "bonds_at_the_saddle": "Al–Cl 3.89 Å", "log10_prefactor": 13.1}, {"step": "Al(CH3)2Cl* → Al(CH3)2Cl(g)", "rev-vdW-DF2": [1.51, 1.51, 2.6, 5.2, 7.1], "r²SCAN+rVV10": [1.69, 1.69, 0.7, 3.7, 5.7], "optB88-vdW": [1.48, 1.48, 3.0, 5.6, 7.3], "RPBE": [0.62, 0.62, 12.1, 13.1, 13.1], "log10_prefactor": 18.6}], "H2*": [{"step": "H2* → H2(g)", "rev-vdW-DF2": [0.06, 0.06, 11.6, 11.5, 11.5], "r²SCAN+rVV10": [0.05, 0.05, 11.6, 11.5, 11.5], "optB88-vdW": [0.07, 0.07, 11.5, 11.4, 11.4], "RPBE": [-0.01, 0.0, 12.3, 12.1, 12.0], "log10_prefactor": 12.0}, {"step": "H2* → 2 H*", "rev-vdW-DF2": [0.18, 1.0, 0.3, 1.9, 3.0], "r²SCAN+rVV10": [0.15, 1.01, 0.1, 1.8, 3.0], "optB88-vdW": [0.17, 1.03, -0.1, 1.6, 2.8], "RPBE": [0.28, 1.08, -0.6, 1.2, 2.5], "bonds_at_the_saddle": "H–H 1.22 Å", "log10_prefactor": 10.7}, {"step": "H2* + F* → HF* + H*", "rev-vdW-DF2": [1.51, 1.52, -5.8, -3.0, -1.1], "r²SCAN+rVV10": [1.54, 1.56, -6.3, -3.4, -1.4], "optB88-vdW": [1.6, 1.6, -6.8, -3.8, -1.7], "RPBE": [1.4, 1.46, -5.3, -2.6, -0.7], "bonds_at_the_saddle": "H–H 1.63 Å, H–F 0.96 Å", "log10_prefactor": 10.3}], "CH3*": [{"step": "CH3* → CH2* + H*", "rev-vdW-DF2": [0.58, 1.52, -2.6, 0.0, 1.8], "r²SCAN+rVV10": [0.62, 1.48, -2.1, 0.3, 2.1], "optB88-vdW": [0.56, 1.65, -4.0, -1.2, 0.8], "RPBE": [0.72, 1.81, -5.6, -2.6, -0.4], "bonds_at_the_saddle": "C–H 1.67 Å", "log10_prefactor": 13.3}, {"step": "CH3* → CH3(g)", "values": "as above"}]}, "the_precursor_alone": {"gases_given_off_less_taken_up_per_nm2": {"AlF(g)": 6.5, "TaF5(g)": -5.6, "AlF3(g)": 0.56, "TaF4(g)": 0.38}, "left_on_each_nm2": {"F*": 5.9, "AlF3*": 4.1}, "one_of_its_routes": "TaF5(g) → Ta(s) + 5 F*", "steps": [{"step": "TaF5(g) → TaF5*", "values": "as above"}, {"step": "TaF5* → TaF4* + F*", "values": "as above"}, {"step": "TaF4* → TaF3* + F*", "values": "as above"}, {"step": "TaF3* → TaF2* + F*", "values": "as above"}, {"step": "TaF2* → TaF* + F*", "values": "as above"}, {"step": "TaF* → Ta* + F*", "values": "as above"}, {"step": "Ta* → Ta(s)", "values": "as above"}]}, "by_thermodynamics": {"TaF5": {"reaction": "13/15 Al3Ta(s) + TaF5(g) → 14/15 Ta2Al(s) + 5/3 AlF3(s)", "electronic energy, and free energy at 200, 300 and 400 °C with each gas at 1 bar, in eV": {"rev-vdW-DF2": [-5.19, -3.97, -3.73, -3.49], "r²SCAN+rVV10": [-5.95, -4.73, -4.49, -4.26], "optB88-vdW": [-5.68, -4.45, -4.22, -3.98], "RPBE": [-3.37, -2.15, -1.91, -1.67]}}, "Al(CH3)2Cl": {"reaction": "6/13 Al3Ta(s) + Al(CH3)2Cl(g) → 0.5128 Al4C3(s) + 1/3 AlCl3(s) + 6/13 TaC(s) + 3 H2(g)", "electronic energy, and free energy at 200, 300 and 400 °C with each gas at 1 bar, in eV": {"rev-vdW-DF2": [-0.26, -1.36, -1.48, -1.61], "r²SCAN+rVV10": [-0.22, -1.31, -1.43, -1.56], "optB88-vdW": [-0.47, -1.57, -1.69, -1.81], "RPBE": [1.08, -0.02, -0.14, -0.27]}}, "H2": "none"}, "decomposition_in_the_gas": {"method": "Single points in Gaussian bases in our DFT code, on PBE0-D3(BJ) structures, for the single steps that a search with the learned potential OrbMol-v2 found likeliest. Saddles have transition-state theory's rates, and bonds that break without one a ceiling, from rejoining at every collision. Surfaces, chains and routes of several steps aren't counted, and can be far faster. Against 5 measured rates of silanes' and aluminium alkyls' eliminations at high pressure, the rates were off by a mean factor of 18.1 in ωB97M-V, 19.8 in PBE0-D3(BJ) and 86.0 in r²SCAN-D4. So ωB97M-V missed our pass mark (tenfold, with differences under 50% off and 85% right in sign). No transition metal's rate was checked, nor the slowing at low pressure. These rates aren't in the simulation.", "TaF5": {"fastest_at_400_°C": "TaF5 → TaF4 + F", "doubts": ["Some of these results are doubtful; see the notes after them."], "log10 of a ceiling on the calculated channels' forward rate per second at 200, 300 and 400 °C": {"ωB97M-V": [-45.5, -34.5, -26.7], "PBE0-D3(BJ)": [-44.6, -33.7, -26.1], "r²SCAN-D4": [-46.8, -35.5, -27.6], "ωB97M(2)": [-45.9, -34.7, -26.9], "CCSD(T)": [-46.9, -35.4, -27.5]}, "notes_on_the_results": {"doubts": ["The splitting of Ta2F10 or Ta3F15 isn't counted as decomposition. The total lacks their reactions with each other, and the oligomers' own channels."]}}, "Al(CH3)2Cl": {"fastest_at_400_°C": "Al(CH3)2Cl → Al(CH3)Cl + CH3", "doubts": ["Some of these results are doubtful; see the notes after them."], "log10 of a ceiling on the calculated channels' forward rate per second at 200, 300 and 400 °C": {"ωB97M-V": [-21.8, -14.8, -9.9], "PBE0-D3(BJ)": [-19.4, -12.7, -8.2], "r²SCAN-D4": [-18.0, -11.5, -7.2], "ωB97M(2)": [-21.3, -14.4, -9.6], "CCSD(T)": [-20.6, -13.8, -9.1]}, "notes_on_the_results": {"doubts": ["The splitting of Al2(CH3)4Cl2 isn't counted as decomposition. The total lacks their reactions with each other, and the oligomers' own channels."]}}, "H2": {"fastest_at_400_°C": "H2 → 2 H", "log10 of a ceiling on the calculated channels' forward rate per second at 200, 300 and 400 °C": {"ωB97M-V": [-39.8, -31.6, -25.8], "PBE0-D3(BJ)": [-38.0, -30.1, -24.5], "r²SCAN-D4": [-39.4, -31.3, -25.6], "ωB97M(2)": [-39.8, -31.6, -25.8], "CCSD(T)": [-40.2, -31.9, -26.1]}}}}, "simulated_growth": {"about": "Simulated every 25 °C. Growth is the metal's atoms a nm² in the last cycle, and counts from 0.15. That deposit may then still be changing, by tenfold or more. What one reactant deposits otherwise is named at about that share, and etching is a net loss of the metal. Such rates assume an endless supply of gas. Self-limited growth needn't be saturated, since the cycle may clear the residues that stop a reactant by itself. A window is where growth is self-limited, the metal's share of the deposit is within 9 at.% of the film's, the precursor doesn't go on depositing with its residues, and no foreign solid is named. One is named only if it's favoured at the end of every dose (in unlimited growth, of the precursor's), among the elements and the incomplete set of compounds, nearly all binary, that were calculated. The face also has to hold over one atom a nm² of each of its foreign elements, even if only in whole ligands, so a solid may be favoured within a window too. Of several, the one that gains most for each of its atoms is named, though another may be more stable. The precursor's part of a deposit is its metal, and that co-reactant's is all the rest. A rise from one length to the next is steep if each usual dose's length adds over 0.15 atoms a nm², and over a quarter of the usual growth. Growth doesn't count as self-limited where that part passes 45 atoms a nm² (80 for the precursor on a metal, with a co-reactant of Si or B, or with one of Al or Zn where the precursor alone deposits under 0.15) with or after a steep rise, even if it then levels off. Where the hundredfold dose gave under 45, but over 13.5 and over 22.5 times the usual growth, a dose 1,000 times as long was run too, which counts only if its own rise is steep. All those runs start from the clean face, which a longer dose can poison sooner, so a rise can be missed. All four functionals put every checked deposition from a halide, a carbonyl or RuO4 too far uphill, by about half of its enthalpy's mean size, so a lack of growth, or etching, may be false even where they agree.", "doubt": "That rate is an upper bound, and the pressure can be several powers of ten off, so any etching, onset or end of growth there is unsure. Near or below the simulated amounts of Cl*, DFT's layers rebuild the face or react, so their saturation is unsure, and a real face may go on reacting.", "rev-vdW-DF2": {"Ta in a cycle": [0.029, 0.63, 2.2, 2.6, 3.5, 3.7, 3.9], "Al in a cycle": [0, 0, 0, 0, 0.85, 1.8, 1.8], "Ta from the precursor alone": [0, 0, 0.012, 0.023, 0.017, 0, 0], "still_changing_in_the_last_cycle": "75 °C", "earlier_cycles_that_did_grow_where_the_last_doesn't,_if_ten_or_more": {"50 °C": 22, "100 °C": 13}, "at_100_°C_where_the_cycles_give_no_growth": {"left_on_each_nm2": {"Cl*": 8.1, "Ta(CH3)F4*": 2.6, "TaF4*": 0.12}, "most_limiting_step": "Al(CH3)2Cl* + F* → Al(CH3)2ClF*, in the dose and purge of Al(CH3)2Cl. Its barrier on the bare face is 0.79 eV. Made ten times faster both ways, it raises the growth a few cycles later from 0.029 to 0.058, the most of 14 tried that pile up no residue."}}, "r²SCAN+rVV10": {"°C": [100, 150, 200, 250, 300, 350, 400], "Ta in a cycle": [0.034, 0.28, 3.0, 3.4, 5.1, 5.3, 4.1], "Al in a cycle": [-0.057, 0, 0.0073, 1.7, 6.2, 16, 13], "Ta from the precursor alone": [0, 0.0092, 0, 0, 0, 0, 0], "still_changing_in_the_last_cycle": "75 °C", "where_the_film_loses_almost_only_Al,_which_can't_last": "50 °C", "earlier_cycles_that_did_grow_where_the_last_doesn't,_if_ten_or_more": {"125 °C": 23}, "at_125_°C_where_the_cycles_give_no_growth": {"left_on_each_nm2": {"Al(CH3)Cl2*": 2.1, "Cl*": 1.1, "TaF*": 1.1, "Ta(CH3)F4*": 0.99}, "most_limiting_step": "CH3* → CH3(g), in the dose and purge of Al(CH3)2Cl. Its barrier on the bare face is 1.94 eV. Made ten times faster both ways, it raises the growth a few cycles later from 0.077 to 0.12, the most of 13 tried that pile up no residue."}}, "optB88-vdW": {"°C": [100, 150, 200, 250, 300, 350, 400], "Ta in a cycle": [0.043, 0.86, 2.5, 2.6, 2.3, 2.1, 2.0], "Al in a cycle": [0, 0, 0, 0, 0, 0, 0.0099], "Ta from the precursor alone": [0, 0, 0.017, 0.027, 0, 0, 0], "still_changing_in_the_last_cycle": "75 °C", "earlier_cycles_that_did_grow_where_the_last_doesn't,_if_ten_or_more": {"50 °C": 17}, "at_100_°C_where_the_cycles_give_no_growth": {"left_on_each_nm2": {"Cl*": 8.2, "Ta(CH3)F4*": 2.8, "CH3*": 0.34, "Al(CH3)2ClF*": 0.055}, "most_limiting_step": "CH3* → CH3(g), in the dose and purge of TaF5. Its barrier on the bare face is 2.14 eV. Made ten times faster both ways, it raises the growth a few cycles later from 0.043 to 0.069, the most of 14 tried that pile up no residue."}}, "RPBE": {"°C": [100, 150, 200, 250, 300, 350, 400], "Ta in a cycle": [0.072, 0.015, 0.27, 3.2, 5.4, 14, 17], "Al in a cycle": [-0.0086, 0, 0.013, 1.4, 6.2, 41, 110], "Ta from the precursor alone": [0.019, 0, 0, 0, 0, 0, 0], "atoms from Al(CH3)2Cl alone, in one dose after a long exposure of the clean face": [0, 0, 0, 0.019, 0.67, 9.7, 85], "atoms a nm² in a cycle with longer doses of Al(CH3)2Cl": {"250 °C": {"times as long": [1, 10, 100], "Ta": [3.2, 4.6, 9.9], "Al": [1.4, 4.1, 30]}, "275 °C": {"times as long": [1, 10, 100], "Ta": [4.0, 7.0, 16], "Al": [2.4, 18, 52]}, "300 °C": {"times as long": [1, 10, 100], "Ta": [5.4, 13, 17], "Al": [6.2, 40, 100]}}, "still_changing_in_the_last_cycle": "100 °C", "earlier_cycles_that_did_grow_where_the_last_doesn't,_if_ten_or_more": {"100 °C": 48, "175 °C": 14}, "at_175_°C_where_the_cycles_give_no_growth": {"left_on_each_nm2": {"CH3*": 1.8, "Cl*": 0.61}, "most_limiting_step": "CH3* → CH3(g), in the dose and purge of Al(CH3)2Cl. Its barrier on the bare face is 1.80 eV. Made ten times faster both ways, it raises the growth a few cycles later from 0.077 to 0.33, the most of 23 tried that pile up no residue."}}, "rev-vdW-DF2, if every adsorbate crowds every other": {"50 °C": "no growth of Al3Ta, with solid AlF3 favoured", "75 to 125 °C": "no growth of Al3Ta, with solid TaC favoured", "150 to 175 °C": "self-limited growth, off the film's composition, with solid TaC favoured", "200 to 350 °C": "self-limited growth, off the film's composition", "375 to 650 °C": "self-limited growth, off the film's composition; a dose converts or removes nearly all of the main solid within reach, so the amounts may depend on that assumed depth"}, "rev-vdW-DF2, if a metal atom can join or leave the film with one halogen, as at a kink": {"50 °C": "no growth of Al3Ta, with solid AlF3 favoured", "75 °C": "no growth of Al3Ta, with solid TaC favoured", "100 °C": "self-limited growth, off the film's composition, with solid TaC favoured", "125 to 175 °C": "no growth of Al3Ta, with solid AlF3 favoured", "200 to 275 °C": "self-limited growth, off the film's composition", "300 to 650 °C": "self-limited growth, off the film's composition; a dose converts or removes nearly all of the main solid within reach, so the amounts may depend on that assumed depth"}}, "one_simulated_cycle": {"about": "Cycle 8 of rev-vdW-DF2's simulation at 275 °C, on each nm². Only the largest amounts are given.", "doses": [{"dose": "TaF5", "gases_given_off_less_taken_up": {"TaF5(g)": -2.8, "TaF4(g)": 0.0086}, "left_after_its_purge": {"F*": 3.1, "Cl*": 2.6, "TaF4*": 2.3, "AlF3*": 0.36, "AlClF2*": 0.2}, "change_in_solids": {"Ta(s)": 1.2, "Ta2Al(s)": -0.37}}, {"dose": "Al(CH3)2Cl", "gases_given_off_less_taken_up": {"Al(CH3)2Cl(g)": -110000, "Al(CH3)Cl2(g)": 57000, "Al(CH3)3(g)": 56000, "[Al(CH3)2Cl]2(g)": -3200, "AlH(CH3)2(g)": 34, "C2H4(g)": 19, "Al(CH3)2F(g)": 14}, "left_after_its_purge": {"Cl*": 2.2, "AlCl3*": 0.21}, "change_in_solids": {"Ta(s)": 1.4, "Ta2Al(s)": 0.45}}, {"dose": "H2", "gases_given_off_less_taken_up": {"AlCl3(g)": 0.01, "Al(CH3)Cl2(g)": 0.0053, "HCl(g)": 0.0053}, "left_after_its_purge": {"Cl*": 2.2, "AlCl3*": 0.21}, "change_in_solids": {"Ta(s)": 0.032}}]}, "simulated_window_up_to_400_°C": {"rev-vdW-DF2": "none", "r²SCAN+rVV10": "325 to 400 °C", "optB88-vdW": "none", "RPBE": "none", "agreement": "The functionals disagree on whether there is one.", "rev-vdW-DF2, if every adsorbate crowds every other": "none", "rev-vdW-DF2, if a metal atom can join or leave the film with one halogen, as at a kink": "none", "self-limited growth, without the window's other conditions": {"rev-vdW-DF2": "125 to 400 °C", "r²SCAN+rVV10": "150 to 400 °C", "optB88-vdW": "125 to 400 °C", "RPBE": "200 to 250 °C"}}}